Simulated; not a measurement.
{"material": "amorphous Ga₀.₉Y₀.₁O₁.₅ on 4H-SiC", "family": "amorphous insulators on GaN and silicon carbide", "design": {"channel": "4H-SiC", "host": "Ga", "guest": "Y", "share": 0.1, "nitrogen": 0}, "what": "one periodic stack of amorphous Ga₀.₉Y₀.₁O₁.₅ and 4H-SiC(0001), with two interfaces", "formula": "Ga40Y4C120H24O78Si120", "method": "Quenched from the melt with the learned potential PET-MAD, and partly relaxed in r²SCAN with the channel's inner planes held. The barriers use this stack's line-up, HSE06 edges for the channel, and dielectric-dependent PBE0 edges for the vibrating glass. The channel is two mirrored halves, whose backs are capped with hydrogen and face each other across a gap.", "check_against_measurements": {"summary": "Barriers for holes were compared with 18 photoemission values from three groups, mostly of simple oxides on GaN. A change of insulator within one group's values was 0.63 eV off, against 1.03 eV for predicting no change, but among the metal oxides alone it was hardly better than predicting no change. Barriers for electrons failed the same check (1.6 eV off, no better than no change), and oxynitrides, the interface's own dipole and the other properties are unchecked.", "properties": {"barrier for holes": {"bar": "missed, with an error in a change of 0.63 eV, where 0.5 was allowed and predicting no change gives 1.03", "least_change_taken_as_resolved": "0.65 eV"}}, "failed": {"barrier for electrons": "an error in a change of 1.63 eV, against a bar of 0.50 and 1.60 for predicting no change"}}, "caveats": ["The hybrid's gaps of these glasses can miss those of real films by about 2 eV either way. Silica's is 9.9 eV against a measured 8.9 (Afanas'ev and Stesmans, 2000), and MgO's barriers on GaN are 2.3 eV for holes and 0.1 for electrons, against a measured 1.2 and 2.8 (Supardan and colleagues, 2019)."], "caution": "Some of these results are doubtful; see the notes after them.", "quench_ps": 14.1, "barriers_ev": {"electrons": -0.236, "holes": 1.969}, "r2scan_gap_at_one_k_point_ev": 2.128, "largest_force_left_ev_angstrom": 0.035, "structure_from_learned_potential": {"lattice_angstrom": [[9.228, 5.328, 0.0], [-9.228, 5.328, 0.0], [0.0, 0.0, 45.13]], "sites_fractional": [["Si", 0.0032, 0.5009, 0.607], ["Si", 0.1702, 0.835, 0.6073], ["Si", 0.0039, 0.0019, 0.6068], ["Si", 0.1715, 0.3368, 0.6074], ["Si", 0.3322, 0.6681, 0.6077], ["Si", 0.3363, 0.1684, 0.6063], ["Si", 0.5019, 0.5, 0.6077], ["Si", 0.6713, 0.8363, 0.6074], ["Si", 0.5037, 0.0036, 0.6065], ["Si", 0.6664, 0.3338, 0.6065], ["Si", 0.8324, 0.6691, 0.6078], ["Si", 0.8342, 0.1679, 0.6072], ["C", 0.1674, 0.6678, 0.593], ["C", 0.3361, 0.0017, 0.5929], ["C", 0.1696, 0.1691, 0.5934], ["C", 0.337, 0.5037, 0.5937], ["C", 0.5018, 0.8347, 0.5944], ["C", 0.5015, 0.3348, 0.5927], ["C", 0.6666, 0.6677, 0.5935], ["C", 0.8364, 0.0026, 0.5933], ["C", 0.6687, 0.169, 0.5928], ["C", 0.8346, 0.5019, 0.5943], ["C", 0.0013, 0.8331, 0.5937], ["C", 0.0021, 0.3334, 0.5936], ["Si", 0.1666, 0.6668, 0.5514], ["Si", 0.3338, 0.0003, 0.5513], ["Si", 0.167, 0.1672, 0.5515], ["Si", 0.3341, 0.5009, 0.5517], ["Si", 0.5001, 0.8332, 0.5518], ["Si", 0.5001, 0.3336, 0.5512], ["Si", 0.6663, 0.6668, 0.5516], ["Si", 0.8339, 0.0006, 0.5515], ["Si", 0.6668, 0.167, 0.5512], ["Si", 0.8336, 0.5006, 0.5518], ["Si", 1.0, 0.8328, 0.5517], ["Si", 0.0004, 0.3331, 0.5516], ["C", 0.1667, 0.5, 0.5376], ["C", 0.3333, 0.8333, 0.5376], ["C", 0.1667, 1.0, 0.5376], ["C", 0.3333, 0.3333, 0.5376], ["C", 0.5, 0.6667, 0.5376], ["C", 0.5, 0.1667, 0.5376], ["C", 0.6667, 0.5, 0.5376], ["C", 0.8333, 0.8333, 0.5376], ["C", 0.6667, 1.0, 0.5376], ["C", 0.8333, 0.3333, 0.5376], ["C", 0.0, 0.6667, 0.5376], ["C", 0.0, 0.1667, 0.5376], ["Si", 0.1667, 0.5, 0.4956], ["Si", 0.3333, 0.8333, 0.4956], ["Si", 0.1667, 1.0, 0.4956], ["Si", 0.3333, 0.3333, 0.4956], ["Si", 0.5, 0.6667, 0.4956], ["Si", 0.5, 0.1667, 0.4956], ["Si", 0.6667, 0.5, 0.4956], ["Si", 0.8333, 0.8333, 0.4956], ["Si", 0.6667, 1.0, 0.4956], ["Si", 0.8333, 0.3333, 0.4956], ["Si", 0.0, 0.6667, 0.4956], ["Si", 0.0, 0.1667, 0.4956], ["C", 0.1667, 0.6667, 0.4817], ["C", 0.3333, 0.0, 0.4817], ["C", 0.1667, 0.1667, 0.4817], ["C", 0.3333, 0.5, 0.4817], ["C", 0.5, 0.8333, 0.4817], ["C", 0.5, 0.3333, 0.4817], ["C", 0.6667, 0.6667, 0.4817], ["C", 0.8333, 0.0, 0.4817], ["C", 0.6667, 0.1667, 0.4817], ["C", 0.8333, 0.5, 0.4817], ["C", 0.0, 0.8333, 0.4817], ["C", 0.0, 0.3333, 0.4817], ["Si", 0.1667, 0.6667, 0.4398], ["Si", 0.3333, 0.0, 0.4398], ["Si", 0.1667, 0.1667, 0.4398], ["Si", 0.3333, 0.5, 0.4398], ["Si", 0.5, 0.8333, 0.4398], ["Si", 0.5, 0.3333, 0.4398], ["Si", 0.6667, 0.6667, 0.4398], ["Si", 0.8333, 0.0, 0.4398], ["Si", 0.6667, 0.1667, 0.4398], ["Si", 0.8333, 0.5, 0.4398], ["Si", 0.0, 0.8333, 0.4398], ["Si", 0.0, 0.3333, 0.4398], ["C", 1.0, 0.5, 0.426], ["C", 0.1667, 0.8333, 0.426], ["C", 0.0, 0.0, 0.426], ["C", 0.1667, 0.3333, 0.426], ["C", 0.3333, 0.6667, 0.426], ["C", 0.3333, 0.1667, 0.426], ["C", 0.5, 0.5, 0.426], ["C", 0.6667, 0.8333, 0.426], ["C", 0.5, 1.0, 0.426], ["C", 0.6667, 0.3333, 0.426], ["C", 0.8333, 0.6667, 0.426], ["C", 0.8333, 0.1667, 0.426], ["Si", 1.0, 0.5, 0.3841], ["Si", 0.1667, 0.8333, 0.3841], ["Si", 0.0, 0.0, 0.3841], ["Si", 0.1667, 0.3333, 0.3841], ["Si", 0.3333, 0.6667, 0.3841], ["Si", 0.3333, 0.1667, 0.3841], ["Si", 0.5, 0.5, 0.3841], ["Si", 0.6667, 0.8333, 0.3841], ["Si", 0.5, 1.0, 0.3841], ["Si", 0.6667, 0.3333, 0.3841], ["Si", 0.8333, 0.6667, 0.3841], ["Si", 0.8333, 0.1667, 0.3841], ["C", 0.1667, 0.6667, 0.3701], ["C", 0.3333, 0.0, 0.3701], ["C", 0.1667, 0.1667, 0.3701], ["C", 0.3333, 0.5, 0.3701], ["C", 0.5, 0.8333, 0.3701], ["C", 0.5, 0.3333, 0.3701], ["C", 0.6667, 0.6667, 0.3701], ["C", 0.8333, 0.0, 0.3701], ["C", 0.6667, 0.1667, 0.3701], ["C", 0.8333, 0.5, 0.3701], ["C", 0.0, 0.8333, 0.3701], ["C", 0.0, 0.3333, 0.3701], ["H", 0.1667, 0.6667, 0.3464], ["H", 0.3333, 0.0, 0.3464], ["H", 0.1667, 0.1667, 0.3464], ["H", 0.3333, 0.5, 0.3464], ["H", 0.5, 0.8333, 0.3464], ["H", 0.5, 0.3333, 0.3464], ["H", 0.6667, 0.6667, 0.3464], ["H", 0.8333, 0.0, 0.3464], ["H", 0.6667, 0.1667, 0.3464], ["H", 0.8333, 0.5, 0.3464], ["H", 0.0, 0.8333, 0.3464], ["H", 0.0, 0.3333, 0.3464], ["Si", 0.9975, 0.5025, 0.9999], ["Si", 0.1672, 0.8407, 0.001], ["Si", 0.9984, 0.0066, 0.9992], ["Si", 0.1613, 0.3364, 0.0006], ["Si", 0.33, 0.6678, 0.9999], ["Si", 0.3306, 0.171, 0.9997], ["Si", 0.4972, 0.5016, 0.9993], ["Si", 0.6602, 0.8311, 0.9989], ["Si", 0.4941, 0.9988, 0.9981], ["Si", 0.6626, 0.3351, 0.0007], ["Si", 0.8329, 0.6702, 0.0003], ["Si", 0.8281, 0.1714, 0.9991], ["C", 0.1648, 0.6702, 0.0135], ["C", 0.3324, 0.0051, 0.0138], ["C", 0.1637, 0.17, 0.0138], ["C", 0.3307, 0.5018, 0.0136], ["C", 0.4964, 0.8334, 0.0134], ["C", 0.4957, 0.3359, 0.0139], ["C", 0.6644, 0.6671, 0.0134], ["C", 0.8289, 0.0013, 0.0123], ["C", 0.6609, 0.1658, 0.0133], ["C", 0.8326, 0.5032, 0.014], ["C", 0.9989, 0.8391, 0.0137], ["C", 0.996, 0.3364, 0.0143], ["Si", 0.1665, 0.6672, 0.0557], ["Si", 0.3337, 0.0012, 0.0556], ["Si", 0.1661, 0.167, 0.0557], ["Si", 0.3331, 0.5004, 0.0557], ["Si", 0.4995, 0.8335, 0.0554], ["Si", 0.499, 0.3338, 0.0557], ["Si", 0.6661, 0.6665, 0.0555], ["Si", 0.8325, 0.0001, 0.0551], ["Si", 0.6655, 0.1659, 0.0553], ["Si", 0.8335, 0.5005, 0.0558], ["Si", 0.9999, 0.8347, 0.0557], ["Si", 0.9991, 0.3339, 0.0558], ["C", 0.1667, 0.5, 0.0696], ["C", 0.3333, 0.8333, 0.0696], ["C", 0.1667, 1.0, 0.0696], ["C", 0.3333, 0.3333, 0.0696], ["C", 0.5, 0.6667, 0.0696], ["C", 0.5, 0.1667, 0.0696], ["C", 0.6667, 0.5, 0.0696], ["C", 0.8333, 0.8333, 0.0696], ["C", 0.6667, 1.0, 0.0696], ["C", 0.8333, 0.3333, 0.0696], ["C", 0.0, 0.6667, 0.0696], ["C", 0.0, 0.1667, 0.0696], ["Si", 0.1667, 0.5, 0.1116], ["Si", 0.3333, 0.8333, 0.1116], ["Si", 0.1667, 1.0, 0.1116], ["Si", 0.3333, 0.3333, 0.1116], ["Si", 0.5, 0.6667, 0.1116], ["Si", 0.5, 0.1667, 0.1116], ["Si", 0.6667, 0.5, 0.1116], ["Si", 0.8333, 0.8333, 0.1116], ["Si", 0.6667, 1.0, 0.1116], ["Si", 0.8333, 0.3333, 0.1116], ["Si", 0.0, 0.6667, 0.1116], ["Si", 0.0, 0.1667, 0.1116], ["C", 0.1667, 0.6667, 0.1256], ["C", 0.3333, 0.0, 0.1256], ["C", 0.1667, 0.1667, 0.1256], ["C", 0.3333, 0.5, 0.1256], ["C", 0.5, 0.8333, 0.1256], ["C", 0.5, 0.3333, 0.1256], ["C", 0.6667, 0.6667, 0.1256], ["C", 0.8333, 0.0, 0.1256], ["C", 0.6667, 0.1667, 0.1256], ["C", 0.8333, 0.5, 0.1256], ["C", 0.0, 0.8333, 0.1256], ["C", 0.0, 0.3333, 0.1256], ["Si", 0.1667, 0.6667, 0.1674], ["Si", 0.3333, 0.0, 0.1674], ["Si", 0.1667, 0.1667, 0.1674], ["Si", 0.3333, 0.5, 0.1674], ["Si", 0.5, 0.8333, 0.1674], ["Si", 0.5, 0.3333, 0.1674], ["Si", 0.6667, 0.6667, 0.1674], ["Si", 0.8333, 0.0, 0.1674], ["Si", 0.6667, 0.1667, 0.1674], ["Si", 0.8333, 0.5, 0.1674], ["Si", 0.0, 0.8333, 0.1674], ["Si", 0.0, 0.3333, 0.1674], ["C", 1.0, 0.5, 0.1812], ["C", 0.1667, 0.8333, 0.1812], ["C", 0.0, 0.0, 0.1812], ["C", 0.1667, 0.3333, 0.1812], ["C", 0.3333, 0.6667, 0.1812], ["C", 0.3333, 0.1667, 0.1812], ["C", 0.5, 0.5, 0.1812], ["C", 0.6667, 0.8333, 0.1812], ["C", 0.5, 1.0, 0.1812], ["C", 0.6667, 0.3333, 0.1812], ["C", 0.8333, 0.6667, 0.1812], ["C", 0.8333, 0.1667, 0.1812], ["Si", 1.0, 0.5, 0.2232], ["Si", 0.1667, 0.8333, 0.2232], ["Si", 0.0, 0.0, 0.2232], ["Si", 0.1667, 0.3333, 0.2232], ["Si", 0.3333, 0.6667, 0.2232], ["Si", 0.3333, 0.1667, 0.2232], ["Si", 0.5, 0.5, 0.2232], ["Si", 0.6667, 0.8333, 0.2232], ["Si", 0.5, 1.0, 0.2232], ["Si", 0.6667, 0.3333, 0.2232], ["Si", 0.8333, 0.6667, 0.2232], ["Si", 0.8333, 0.1667, 0.2232], ["C", 0.1667, 0.6667, 0.2371], ["C", 0.3333, 0.0, 0.2371], ["C", 0.1667, 0.1667, 0.2371], ["C", 0.3333, 0.5, 0.2371], ["C", 0.5, 0.8333, 0.2371], ["C", 0.5, 0.3333, 0.2371], ["C", 0.6667, 0.6667, 0.2371], ["C", 0.8333, 0.0, 0.2371], ["C", 0.6667, 0.1667, 0.2371], ["C", 0.8333, 0.5, 0.2371], ["C", 0.0, 0.8333, 0.2371], ["C", 0.0, 0.3333, 0.2371], ["H", 0.1667, 0.6667, 0.2608], ["H", 0.3333, 0.0, 0.2608], ["H", 0.1667, 0.1667, 0.2608], ["H", 0.3333, 0.5, 0.2608], ["H", 0.5, 0.8333, 0.2608], ["H", 0.5, 0.3333, 0.2608], ["H", 0.6667, 0.6667, 0.2608], ["H", 0.8333, 0.0, 0.2608], ["H", 0.6667, 0.1667, 0.2608], ["H", 0.8333, 0.5, 0.2608], ["H", 0.0, 0.8333, 0.2608], ["H", 0.0, 0.3333, 0.2608], ["Ga", 0.1774, 0.0079, 0.6704], ["O", 0.0103, 0.8443, 0.6866], ["O", 0.1678, 0.8484, 0.9642], ["O", 0.4996, 0.3259, 0.69], ["Ga", 0.3383, 0.8372, 0.6696], ["O", 0.3468, 0.3033, 0.7522], ["O", 0.6337, 0.9514, 0.8594], ["O", 0.8356, 0.1878, 0.9633], ["O", 0.6642, 0.2114, 0.8233], ["O", 0.516, 0.3362, 0.9117], ["Y", 0.8212, 0.8373, 0.9296], ["Ga", 0.5066, 0.1661, 0.6695], ["O", 0.0366, 0.3476, 0.9134], ["O", 0.2033, 0.2058, 0.9166], ["Ga", 0.0438, 0.7313, 0.8882], ["O", 0.665, 0.6432, 0.6976], ["Ga", 0.203, 0.1641, 0.7743], ["O", 0.1917, 0.3537, 0.6434], ["Ga", 0.3336, 0.3393, 0.6706], ["O", 0.477, 0.9817, 0.9627], ["O", 0.0176, 0.3544, 0.69], ["O", 0.4403, 0.7029, 0.7399], ["O", 0.3205, 0.0038, 0.9134], ["Ga", 0.1699, 0.5092, 0.9368], ["O", 0.6756, 0.4228, 0.7394], ["Ga", 0.3783, 0.3517, 0.935], ["O", 0.6612, 0.3319, 0.6434], ["O", 0.5242, 0.1399, 0.7407], ["O", 0.0714, 0.9879, 0.7545], ["O", 0.6601, 0.3434, 0.9657], ["Ga", 0.4341, 0.0017, 0.7709], ["O", 0.7127, 0.7505, 0.7565], ["Ga", 0.7165, 0.2674, 0.7301], ["O", 0.9999, 0.769, 0.7957], ["Ga", 0.4578, 0.1615, 0.8932], ["Ga", 0.0124, 0.2111, 0.8323], ["O", 0.1495, 0.3394, 0.9642], ["O", 0.3383, 0.504, 0.6902], ["O", 0.3281, 0.4947, 0.9179], ["Ga", 0.0857, 0.8238, 0.7588], ["O", 0.932, 0.553, 0.8484], ["O", 0.5051, 0.4849, 0.6443], ["O", 0.2689, 0.8489, 0.7526], ["Ga", 0.6668, 0.0301, 0.8205], ["O", 0.4612, 0.8065, 0.9125], ["O", 0.0094, 0.4917, 0.6432], ["Ga", 0.1826, 0.0327, 0.9356], ["O", 0.0343, 0.8663, 0.9164], ["O", 0.0998, 0.8492, 0.8548], ["O", 0.096, 0.5398, 0.7546], ["Ga", 0.5027, 0.6769, 0.7022], ["O", 0.8495, 0.6837, 0.9639], ["Ga", 0.6828, 0.0003, 0.6705], ["O", 0.3244, 0.6614, 0.9626], ["O", 0.3961, 0.5671, 0.7971], ["Ga", 0.5391, 0.5723, 0.8244], ["O", 0.374, 0.1482, 0.8558], ["Ga", 0.7561, 0.1008, 0.8858], ["Ga", 0.4969, 0.2344, 0.822], ["Ga", 0.8545, 0.8537, 0.6675], ["O", 0.08, 0.2356, 0.7616], ["O", 0.6689, 0.7584, 0.8117], ["O", 0.1873, 0.8461, 0.6433], ["O", 0.9435, 0.6832, 0.7347], ["Ga", 0.0674, 0.7019, 0.8253], ["O", 0.8355, 0.4973, 0.6859], ["Ga", 0.1773, 0.5007, 0.6694], ["O", 0.5753, 0.4272, 0.8228], ["O", 0.813, 0.6713, 0.6442], ["O", 0.8882, 0.5933, 0.9101], ["O", 0.8486, 0.0471, 0.9131], ["Ga", 0.9807, 0.188, 0.9409], ["O", 0.5086, 0.8443, 0.6868], ["Ga", 0.0111, 0.359, 0.7691], ["O", 0.0114, 0.996, 0.6428], ["Ga", 0.1718, 0.0522, 0.8489], ["O", 0.0615, 0.1234, 0.8658], ["O", 0.0065, 0.5162, 0.9625], ["O", 0.8564, 0.2421, 0.7438], ["Y", 0.8844, 0.8987, 0.7921], ["O", 0.0048, 0.0229, 0.9618], ["Ga", 0.0102, 0.6854, 0.9442], ["O", 0.1898, 0.1721, 0.6897], ["Ga", 0.3496, 0.8647, 0.9333], ["O", 0.5124, 0.0103, 0.6434], ["Ga", 0.855, 0.3652, 0.8361], ["O", 0.3438, 0.0046, 0.6865], ["O", 0.6857, 0.1893, 0.6894], ["O", 0.3413, 0.1711, 0.6428], ["Ga", 0.5392, 0.7726, 0.8788], ["O", 0.8842, 0.2405, 0.8602], ["Ga", 0.6695, 0.5035, 0.6691], ["O", 0.6917, 0.8512, 0.6436], ["O", 0.6304, 0.7066, 0.9047], ["Ga", 0.1531, 0.3049, 0.8873], ["Ga", 0.2552, 0.6754, 0.7383], ["O", 0.2343, 0.7027, 0.8213], ["O", 0.1872, 0.6787, 0.6956], ["Ga", 0.0017, 0.6702, 0.6962], ["Ga", 0.2769, 0.5643, 0.8292], ["O", 0.8484, 0.0655, 0.8113], ["O", 0.9886, 0.363, 0.809], ["O", 0.322, 0.1766, 0.9631], ["O", 0.6413, 0.1789, 0.8962], ["O", 0.8205, 0.1682, 0.6437], ["Ga", 0.8594, 0.3411, 0.6688], ["O", 0.315, 0.6694, 0.6442], ["O", 0.373, 0.1033, 0.794], ["O", 0.6484, 0.8102, 0.9627], ["O", 0.8255, 0.9829, 0.6919], ["O", 0.1661, 0.6929, 0.9175], ["Ga", 0.478, 0.2873, 0.7329], ["Ga", 0.7458, 0.6231, 0.7357], ["Y", 0.0102, 0.1706, 0.7155], ["O", 0.4439, 0.623, 0.8536], ["O", 0.4904, 0.5056, 0.9624], ["O", 0.5461, 0.9267, 0.7878], ["Ga", 0.5418, 0.7375, 0.7774], ["Ga", 0.4888, 0.6689, 0.9365], ["O", 0.1193, 0.1029, 0.8122], ["Y", 0.7417, 0.3728, 0.9242], ["O", 0.1828, 0.3856, 0.8487]]}, "structure_after_r2scan": {"lattice_angstrom": [[9.228, 5.328, 0.0], [-9.228, 5.328, 0.0], [0.0, 0.0, 45.13]], "sites_fractional": [["Si", 0.0024, 0.4977, 0.6071], ["Si", 0.1691, 0.8317, 0.6074], ["Si", 0.0028, 0.9985, 0.607], ["Si", 0.1702, 0.333, 0.6073], ["Si", 0.3313, 0.6649, 0.6077], ["Si", 0.3353, 0.165, 0.6062], ["Si", 0.5009, 0.4964, 0.6077], ["Si", 0.67, 0.8328, 0.6072], ["Si", 0.5026, 0.9997, 0.6065], ["Si", 0.6653, 0.3303, 0.6064], ["Si", 0.8314, 0.6658, 0.6076], ["Si", 0.8333, 0.1646, 0.6073], ["C", 0.1666, 0.6651, 0.5931], ["C", 0.3353, 0.9987, 0.5931], ["C", 0.1685, 0.1658, 0.5935], ["C", 0.336, 0.5006, 0.5939], ["C", 0.5008, 0.8315, 0.5943], ["C", 0.5006, 0.3318, 0.5927], ["C", 0.6656, 0.6646, 0.5935], ["C", 0.8357, 0.9997, 0.5934], ["C", 0.6678, 0.1658, 0.5929], ["C", 0.8339, 0.499, 0.5944], ["C", 0.0006, 0.8304, 0.5937], ["C", 0.0013, 0.3307, 0.5936], ["Si", 0.1664, 0.6663, 0.5515], ["Si", 0.3337, 0.9998, 0.5513], ["Si", 0.1668, 0.1665, 0.5515], ["Si", 0.3341, 0.5005, 0.5517], ["Si", 0.4999, 0.8326, 0.5518], ["Si", 0.5, 0.3331, 0.5512], ["Si", 0.666, 0.6662, 0.5516], ["Si", 0.834, 0.0002, 0.5515], ["Si", 0.6667, 0.1665, 0.5512], ["Si", 0.8335, 0.5001, 0.5518], ["Si", 0.9999, 0.8323, 0.5517], ["Si", 0.0002, 0.3325, 0.5516], ["C", 0.1667, 0.5, 0.5376], ["C", 0.3333, 0.8333, 0.5376], ["C", 0.1667, 1.0, 0.5376], ["C", 0.3333, 0.3333, 0.5376], ["C", 0.5, 0.6667, 0.5376], ["C", 0.5, 0.1667, 0.5376], ["C", 0.6667, 0.5, 0.5376], ["C", 0.8333, 0.8333, 0.5376], ["C", 0.6667, 1.0, 0.5376], ["C", 0.8333, 0.3333, 0.5376], ["C", 0.0, 0.6667, 0.5376], ["C", 0.0, 0.1667, 0.5376], ["Si", 0.1667, 0.5, 0.4956], ["Si", 0.3333, 0.8333, 0.4956], ["Si", 0.1667, 1.0, 0.4956], ["Si", 0.3333, 0.3333, 0.4956], ["Si", 0.5, 0.6667, 0.4956], ["Si", 0.5, 0.1667, 0.4956], ["Si", 0.6667, 0.5, 0.4956], ["Si", 0.8333, 0.8333, 0.4956], ["Si", 0.6667, 1.0, 0.4956], ["Si", 0.8333, 0.3333, 0.4956], ["Si", 0.0, 0.6667, 0.4956], ["Si", 0.0, 0.1667, 0.4956], ["C", 0.1667, 0.6667, 0.4817], ["C", 0.3333, 0.0, 0.4817], ["C", 0.1667, 0.1667, 0.4817], ["C", 0.3333, 0.5, 0.4817], ["C", 0.5, 0.8333, 0.4817], ["C", 0.5, 0.3333, 0.4817], ["C", 0.6667, 0.6667, 0.4817], ["C", 0.8333, 0.0, 0.4817], ["C", 0.6667, 0.1667, 0.4817], ["C", 0.8333, 0.5, 0.4817], ["C", 0.0, 0.8333, 0.4817], ["C", 0.0, 0.3333, 0.4817], ["Si", 0.1667, 0.6667, 0.4398], ["Si", 0.3333, 0.0, 0.4398], ["Si", 0.1667, 0.1667, 0.4398], ["Si", 0.3333, 0.5, 0.4398], ["Si", 0.5, 0.8333, 0.4398], ["Si", 0.5, 0.3333, 0.4398], ["Si", 0.6667, 0.6667, 0.4398], ["Si", 0.8333, 0.0, 0.4398], ["Si", 0.6667, 0.1667, 0.4398], ["Si", 0.8333, 0.5, 0.4398], ["Si", 0.0, 0.8333, 0.4398], ["Si", 0.0, 0.3333, 0.4398], ["C", 1.0, 0.5, 0.426], ["C", 0.1667, 0.8333, 0.426], ["C", 0.0, 0.0, 0.426], ["C", 0.1667, 0.3333, 0.426], ["C", 0.3333, 0.6667, 0.426], ["C", 0.3333, 0.1667, 0.426], ["C", 0.5, 0.5, 0.426], ["C", 0.6667, 0.8333, 0.426], ["C", 0.5, 1.0, 0.426], ["C", 0.6667, 0.3333, 0.426], ["C", 0.8333, 0.6667, 0.426], ["C", 0.8333, 0.1667, 0.426], ["Si", 1.0, 0.5, 0.3841], ["Si", 0.1667, 0.8333, 0.3841], ["Si", 0.0, 0.0, 0.3841], ["Si", 0.1667, 0.3333, 0.3841], ["Si", 0.3333, 0.6667, 0.3841], ["Si", 0.3333, 0.1667, 0.3841], ["Si", 0.5, 0.5, 0.3841], ["Si", 0.6667, 0.8333, 0.3841], ["Si", 0.5, 1.0, 0.3841], ["Si", 0.6667, 0.3333, 0.3841], ["Si", 0.8333, 0.6667, 0.3841], ["Si", 0.8333, 0.1667, 0.3841], ["C", 0.1667, 0.6667, 0.3701], ["C", 0.3333, 0.0, 0.3701], ["C", 0.1667, 0.1667, 0.3701], ["C", 0.3333, 0.5, 0.3701], ["C", 0.5, 0.8333, 0.3701], ["C", 0.5, 0.3333, 0.3701], ["C", 0.6667, 0.6667, 0.3701], ["C", 0.8333, 0.0, 0.3701], ["C", 0.6667, 0.1667, 0.3701], ["C", 0.8333, 0.5, 0.3701], ["C", 0.0, 0.8333, 0.3701], ["C", 0.0, 0.3333, 0.3701], ["H", 0.1667, 0.6667, 0.3464], ["H", 0.3333, 0.0, 0.3464], ["H", 0.1667, 0.1667, 0.3464], ["H", 0.3333, 0.5, 0.3464], ["H", 0.5, 0.8333, 0.3464], ["H", 0.5, 0.3333, 0.3464], ["H", 0.6667, 0.6667, 0.3464], ["H", 0.8333, 0.0, 0.3464], ["H", 0.6667, 0.1667, 0.3464], ["H", 0.8333, 0.5, 0.3464], ["H", 0.0, 0.8333, 0.3464], ["H", 0.0, 0.3333, 0.3464], ["Si", 1.0, 0.5001, 0.0005], ["Si", 0.1677, 0.8384, 0.0015], ["Si", 0.9993, 0.0048, 0.9997], ["Si", 0.163, 0.3346, 0.0009], ["Si", 0.3318, 0.6671, 0.0004], ["Si", 0.332, 0.1693, 0.9998], ["Si", 0.4987, 0.4992, 0.9996], ["Si", 0.6624, 0.83, 0.9995], ["Si", 0.4962, 0.9977, 0.9986], ["Si", 0.6658, 0.3341, 0.9996], ["Si", 0.8341, 0.6683, 0.0004], ["Si", 0.8293, 0.1689, 0.9998], ["C", 0.1661, 0.6688, 0.0139], ["C", 0.3333, 0.0035, 0.0139], ["C", 0.1653, 0.1687, 0.0139], ["C", 0.3321, 0.5004, 0.0137], ["C", 0.4984, 0.8327, 0.0137], ["C", 0.4986, 0.334, 0.0135], ["C", 0.6658, 0.6654, 0.0136], ["C", 0.8302, 0.9997, 0.0129], ["C", 0.6624, 0.1654, 0.0134], ["C", 0.8341, 0.5015, 0.0138], ["C", 0.9996, 0.8373, 0.0139], ["C", 0.9977, 0.3343, 0.0146], ["Si", 0.1667, 0.6669, 0.0559], ["Si", 0.3337, 0.001, 0.0556], ["Si", 0.1663, 0.1668, 0.0557], ["Si", 0.3332, 0.5, 0.0557], ["Si", 0.4999, 0.8333, 0.0555], ["Si", 0.4996, 0.3333, 0.0555], ["Si", 0.6664, 0.6661, 0.0556], ["Si", 0.8325, 0.9996, 0.0552], ["Si", 0.6655, 0.166, 0.0553], ["Si", 0.8335, 0.5001, 0.0556], ["Si", 0.9998, 0.8344, 0.0558], ["Si", 0.9993, 0.3336, 0.056], ["C", 0.1667, 0.5, 0.0696], ["C", 0.3333, 0.8333, 0.0696], ["C", 0.1667, 1.0, 0.0696], ["C", 0.3333, 0.3333, 0.0696], ["C", 0.5, 0.6667, 0.0696], ["C", 0.5, 0.1667, 0.0696], ["C", 0.6667, 0.5, 0.0696], ["C", 0.8333, 0.8333, 0.0696], ["C", 0.6667, 1.0, 0.0696], ["C", 0.8333, 0.3333, 0.0696], ["C", 0.0, 0.6667, 0.0696], ["C", 0.0, 0.1667, 0.0696], ["Si", 0.1667, 0.5, 0.1116], ["Si", 0.3333, 0.8333, 0.1116], ["Si", 0.1667, 1.0, 0.1116], ["Si", 0.3333, 0.3333, 0.1116], ["Si", 0.5, 0.6667, 0.1116], ["Si", 0.5, 0.1667, 0.1116], ["Si", 0.6667, 0.5, 0.1116], ["Si", 0.8333, 0.8333, 0.1116], ["Si", 0.6667, 1.0, 0.1116], ["Si", 0.8333, 0.3333, 0.1116], ["Si", 0.0, 0.6667, 0.1116], ["Si", 0.0, 0.1667, 0.1116], ["C", 0.1667, 0.6667, 0.1256], ["C", 0.3333, 0.0, 0.1256], ["C", 0.1667, 0.1667, 0.1256], ["C", 0.3333, 0.5, 0.1256], ["C", 0.5, 0.8333, 0.1256], ["C", 0.5, 0.3333, 0.1256], ["C", 0.6667, 0.6667, 0.1256], ["C", 0.8333, 0.0, 0.1256], ["C", 0.6667, 0.1667, 0.1256], ["C", 0.8333, 0.5, 0.1256], ["C", 0.0, 0.8333, 0.1256], ["C", 0.0, 0.3333, 0.1256], ["Si", 0.1667, 0.6667, 0.1674], ["Si", 0.3333, 0.0, 0.1674], ["Si", 0.1667, 0.1667, 0.1674], ["Si", 0.3333, 0.5, 0.1674], ["Si", 0.5, 0.8333, 0.1674], ["Si", 0.5, 0.3333, 0.1674], ["Si", 0.6667, 0.6667, 0.1674], ["Si", 0.8333, 0.0, 0.1674], ["Si", 0.6667, 0.1667, 0.1674], ["Si", 0.8333, 0.5, 0.1674], ["Si", 0.0, 0.8333, 0.1674], ["Si", 0.0, 0.3333, 0.1674], ["C", 1.0, 0.5, 0.1812], ["C", 0.1667, 0.8333, 0.1812], ["C", 0.0, 0.0, 0.1812], ["C", 0.1667, 0.3333, 0.1812], ["C", 0.3333, 0.6667, 0.1812], ["C", 0.3333, 0.1667, 0.1812], ["C", 0.5, 0.5, 0.1812], ["C", 0.6667, 0.8333, 0.1812], ["C", 0.5, 1.0, 0.1812], ["C", 0.6667, 0.3333, 0.1812], ["C", 0.8333, 0.6667, 0.1812], ["C", 0.8333, 0.1667, 0.1812], ["Si", 1.0, 0.5, 0.2232], ["Si", 0.1667, 0.8333, 0.2232], ["Si", 0.0, 0.0, 0.2232], ["Si", 0.1667, 0.3333, 0.2232], ["Si", 0.3333, 0.6667, 0.2232], ["Si", 0.3333, 0.1667, 0.2232], ["Si", 0.5, 0.5, 0.2232], ["Si", 0.6667, 0.8333, 0.2232], ["Si", 0.5, 1.0, 0.2232], ["Si", 0.6667, 0.3333, 0.2232], ["Si", 0.8333, 0.6667, 0.2232], ["Si", 0.8333, 0.1667, 0.2232], ["C", 0.1667, 0.6667, 0.2371], ["C", 0.3333, 0.0, 0.2371], ["C", 0.1667, 0.1667, 0.2371], ["C", 0.3333, 0.5, 0.2371], ["C", 0.5, 0.8333, 0.2371], ["C", 0.5, 0.3333, 0.2371], ["C", 0.6667, 0.6667, 0.2371], ["C", 0.8333, 0.0, 0.2371], ["C", 0.6667, 0.1667, 0.2371], ["C", 0.8333, 0.5, 0.2371], ["C", 0.0, 0.8333, 0.2371], ["C", 0.0, 0.3333, 0.2371], ["H", 0.1667, 0.6667, 0.2608], ["H", 0.3333, 0.0, 0.2608], ["H", 0.1667, 0.1667, 0.2608], ["H", 0.3333, 0.5, 0.2608], ["H", 0.5, 0.8333, 0.2608], ["H", 0.5, 0.3333, 0.2608], ["H", 0.6667, 0.6667, 0.2608], ["H", 0.8333, 0.0, 0.2608], ["H", 0.6667, 0.1667, 0.2608], ["H", 0.8333, 0.5, 0.2608], ["H", 0.0, 0.8333, 0.2608], ["H", 0.0, 0.3333, 0.2608], ["Ga", 0.174, 0.9968, 0.6703], ["O", 0.0061, 0.8346, 0.6871], ["O", 0.1671, 0.8432, 0.9646], ["O", 0.4945, 0.3127, 0.6903], ["Ga", 0.3357, 0.8274, 0.6699], ["O", 0.3527, 0.2778, 0.7568], ["O", 0.6235, 0.9243, 0.8601], ["O", 0.8352, 0.1806, 0.9642], ["O", 0.65, 0.1695, 0.8219], ["O", 0.5053, 0.3252, 0.9103], ["Y", 0.8243, 0.8338, 0.9298], ["Ga", 0.5028, 0.1565, 0.6689], ["O", 0.0387, 0.3365, 0.9132], ["O", 0.2014, 0.1968, 0.9161], ["Ga", 0.0678, 0.7451, 0.8918], ["O", 0.6603, 0.628, 0.6976], ["Ga", 0.1905, 0.1342, 0.7733], ["O", 0.1881, 0.3448, 0.6435], ["Ga", 0.3305, 0.3282, 0.6701], ["O", 0.4806, 0.9806, 0.9632], ["O", 0.0132, 0.3475, 0.6898], ["O", 0.4315, 0.6741, 0.7399], ["O", 0.3216, 0.9932, 0.9144], ["Ga", 0.173, 0.5005, 0.9369], ["O", 0.6693, 0.3984, 0.7391], ["Ga", 0.3738, 0.3493, 0.9343], ["O", 0.659, 0.3251, 0.6434], ["O", 0.5194, 0.1159, 0.7414], ["O", 0.0621, 0.9551, 0.7557], ["O", 0.6712, 0.3432, 0.9644], ["Ga", 0.4287, 0.9716, 0.7706], ["O", 0.6996, 0.7149, 0.7572], ["Ga", 0.7096, 0.2442, 0.7302], ["O", 0.9934, 0.7379, 0.7966], ["Ga", 0.452, 0.1479, 0.8927], ["Ga", 0.0018, 0.1731, 0.831], ["O", 0.1512, 0.3356, 0.9643], ["O", 0.3334, 0.4919, 0.6899], ["O", 0.3356, 0.4984, 0.9197], ["Ga", 0.0807, 0.794, 0.7602], ["O", 0.8871, 0.5022, 0.8435], ["O", 0.5031, 0.4781, 0.6444], ["O", 0.2629, 0.8211, 0.7525], ["Ga", 0.6537, 0.9896, 0.8205], ["O", 0.4709, 0.8042, 0.9133], ["O", 0.0077, 0.4865, 0.6434], ["Ga", 0.1868, 0.0291, 0.9366], ["O", 0.0391, 0.8695, 0.9168], ["O", 0.0885, 0.8203, 0.8548], ["O", 0.0942, 0.5183, 0.7561], ["Ga", 0.4998, 0.6632, 0.7019], ["O", 0.8516, 0.6798, 0.9639], ["Ga", 0.6773, 0.9889, 0.6701], ["O", 0.3282, 0.6625, 0.9633], ["O", 0.3817, 0.5354, 0.7985], ["Ga", 0.5253, 0.5363, 0.8254], ["O", 0.3631, 0.1172, 0.8556], ["Ga", 0.7426, 0.0798, 0.886], ["Ga", 0.4852, 0.1972, 0.8214], ["Ga", 0.8518, 0.8445, 0.667], ["O", 0.0779, 0.2125, 0.7589], ["O", 0.6554, 0.7213, 0.8122], ["O", 0.1846, 0.8404, 0.6436], ["O", 0.9383, 0.6608, 0.7346], ["Ga", 0.0429, 0.6587, 0.8274], ["O", 0.8311, 0.4887, 0.6854], ["Ga", 0.1738, 0.4912, 0.6687], ["O", 0.5566, 0.3883, 0.8241], ["O", 0.811, 0.6655, 0.6442], ["O", 0.9022, 0.5937, 0.9099], ["O", 0.8456, 0.0403, 0.9135], ["Ga", 0.9767, 0.1813, 0.9419], ["O", 0.5048, 0.8327, 0.6876], ["Ga", 0.0086, 0.3337, 0.7683], ["O", 0.009, 0.9899, 0.6432], ["Ga", 0.1631, 0.0226, 0.8478], ["O", 0.0443, 0.0815, 0.8655], ["O", 0.0139, 0.5119, 0.9632], ["O", 0.8517, 0.221, 0.7431], ["Y", 0.8705, 0.8584, 0.7919], ["O", 0.0047, 0.0198, 0.9622], ["Ga", 0.0112, 0.6742, 0.9459], ["O", 0.1881, 0.1614, 0.69], ["Ga", 0.3565, 0.8572, 0.9347], ["O", 0.5102, 0.0026, 0.6436], ["Ga", 0.8392, 0.3219, 0.8335], ["O", 0.3411, 0.9948, 0.6868], ["O", 0.6806, 0.177, 0.6892], ["O", 0.3397, 0.1651, 0.643], ["Ga", 0.5307, 0.7451, 0.8799], ["O", 0.8773, 0.2081, 0.8594], ["Ga", 0.6666, 0.4944, 0.6682], ["O", 0.6874, 0.8441, 0.6435], ["O", 0.6321, 0.693, 0.9061], ["Ga", 0.1225, 0.2615, 0.8861], ["Ga", 0.2476, 0.6497, 0.7372], ["O", 0.2126, 0.6623, 0.8289], ["O", 0.1824, 0.6656, 0.6955], ["Ga", 0.9981, 0.6602, 0.6958], ["Ga", 0.2656, 0.5296, 0.8315], ["O", 0.8348, 0.024, 0.8111], ["O", 0.9788, 0.3213, 0.808], ["O", 0.3235, 0.175, 0.9631], ["O", 0.6394, 0.1738, 0.8945], ["O", 0.8191, 0.1622, 0.6438], ["Ga", 0.8551, 0.3334, 0.6683], ["O", 0.3137, 0.6638, 0.6443], ["O", 0.3605, 0.0603, 0.795], ["O", 0.6534, 0.8089, 0.9633], ["O", 0.8183, 0.9689, 0.6917], ["O", 0.175, 0.6902, 0.9187], ["Ga", 0.4706, 0.2625, 0.7327], ["Ga", 0.7399, 0.5975, 0.7348], ["Y", 0.0031, 0.1591, 0.7134], ["O", 0.4359, 0.5914, 0.8553], ["O", 0.4936, 0.5002, 0.9628], ["O", 0.5328, 0.8884, 0.7879], ["Ga", 0.5277, 0.7011, 0.778], ["Ga", 0.4946, 0.666, 0.9384], ["O", 0.1121, 0.0795, 0.8118], ["Y", 0.7298, 0.377, 0.921], ["O", 0.1733, 0.3468, 0.8487]]}, "definitions": "The barrier for holes is the channel's valence edge less the insulator's, and that for electrons is the insulator's conduction edge less the channel's. By our own rule, the glass's valence edge passes over one filled level for every 20 anions, which in oxides usually puts it 0.2 to 0.7 eV under the highest, and with nitrogen can put it further. Its conduction edge passes over up to as many empty levels that are spread over fewer than ten atoms.", "notes_on_the_results": {"known_limit": "Against 12 measured cases on GaN and SiC, ten of this method's conduction edges were within about 0.8 eV, as often high as low. MgO's was about 3 eV too low, and that of an oxide of Al and Ti 1.5 eV too high. So a change in the barrier for electrons between insulators was no better than predicting none. "}, "run_times": ["r²SCAN and HSE06 on the channel's crystal (8 atoms): 8 s on 16 vCPUs (Intel Xeon).", "melt, quench and vibrations of the glass with PET-MAD, 6 runs (120 atoms): 2,027 to 2,249 s each on 4 vCPUs (AMD EPYC).", "r²SCAN relaxation of the glass in the DFT code, 6 runs (120 atoms): 120 to 262 s each on 16 vCPUs (AMD EPYC).", "levels of the glass in the DFT code, once with HSE06 and twice with dielectric-dependent PBE0, 6 runs (120 atoms): 415 to 576 s each on 16 vCPUs (AMD EPYC, Intel Xeon).", "melt and quench of the insulator on the channel with PET-MAD, 10 runs (290 atoms): 598 to 3,081 s each on 16 vCPUs (AMD EPYC, Intel Xeon).", "r²SCAN relaxation of the stack in the DFT code, 10 runs (386 atoms): 175 to 486 s each on 16 vCPUs (AMD EPYC, Intel Xeon)."]}